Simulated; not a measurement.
{"property": "formation energy and charge levels of a defect in a 2D semiconductor or insulator", "host": "monolayer GaTe (GaSe type)", "formula": "GaTe", "defect": "an adatom of Bi", "symbol": "Bi_ad", "series": ["Adatoms on monolayer GaTe, with what is put in changing", "Monolayers with Bi as an adatom, with the host changing"], "method": "Plane-wave PAW DFT in our DFT code, on a free-standing monolayer that repeats only in its plane, with no symmetry and no vibrations. r²SCAN+rVV10 made 123 rough relaxations in a cell of 36 sites at one k-point, from different sites, remade bonds, random moves and net spins, and from the lowest neutral shapes among 120 relaxations in a learned potential. The search had no starts from the learned potential PET-MAD. In 3,051 other cases its starts gave a neutral form over 0.1 eV (4% of a typical gap) below the other first starts' in 1.0%, and such a form of another defect in 2.4%. That test covered only neutral states. r²SCAN+rVV10 relaxed the lowest few at each charge in the main cell of 144 sites at Γ, and HSE06, which has no dispersion here, relaxed the lowest few of those, and each charge's shape at the next. r²SCAN+rVV10 also tried HSE06's lowest. rev-vdW-DF2 relaxed only r²SCAN+rVV10's lowest, or failing that HSE06's. Each of these three functionals has its own lattice, which is held. Forces were brought under 0.025 eV/Å. The charges from −2 to +2 were tried. The screened hybrid is a single point on HSE06's structure. It is r²SCAN with a share of exact exchange that follows the sheet's calculated screening, from 11% at short range to 100% at long range. Spin–orbit coupling is only in the values that name it, which are single points with any moment along the normal. Each listed charge's lowest state in the main cell was tested by our DFT code's search for lower electronic states. A charged cell is corrected to a lone defect by our own form of the dielectric-slab correction (after Komsa and others, Phys. Rev. X 4, 031044), with r²SCAN+rVV10's static polarisabilities and the far atoms' potentials.", "lab_check_and_known_error": "This kind missed its lab check for levels, sites and ionisation energies, and passed it for the type of doping. The levels were measured by tunnelling in Mo and W dichalcogenides on substrates, while these sheets are free, and are themselves uncertain by 0.1 to 0.35 eV. With spin–orbit shifts added, HSE06's one-electron levels missed 21 measured depths by 0.30 eV on average (14% of the gap, against a mark of 10%), mostly by being shallower, and ordered 87% of clearly different pairs rightly. Its charge transition levels missed 12 by 0.29 eV (15%), the screened hybrid's by 0.27 (14%), and both ordered only 55% rightly. HSE06 had the measured type of doping in 24 of 26 cases, and the site, shape or spin in 10 of 14, some of them measured on thicker crystals, and two hosts' ionisation energies missed by 3% on average. Before doubtful measurements were set aside those were 25 of 29, 10 of 15 and, for three hosts, 6%. No formation energy was checked against a measurement. In r²SCAN+rVV10, and mostly in Mo and W dichalcogenides, a cell about twice as large moved formation energies and levels by 0.02 eV on average (under 1% of the mean energy or gap), though a shallow carrier's can move by 0.2. In that functional VASP repeated 49 formation energies to 0.02 eV on average (0.7% of their mean size), and 99 levels to under 0.01 eV (0.3% of the gap). In 59 cases from across this kind, a search with three times the starts found an HSE06 state that was over 0.1 eV lower (4% of a typical gap) at 10 of 195 charges, by up to 0.85 eV, though at none in a Mo or W dichalcogenide.", "definitions": "A defect counts as named while its guests stay near their sites and no other atom leaves its own by most of a bond. Other defects of the same atoms, such as swaps, weren't searched in full. Charge transition levels are thermodynamic, between the lowest shapes and spins found at each charge, and include the weakly screened energy of charging a sheet in vacuum. Of the band gaps, only the screened hybrid's and G₀W₀'s have that energy too, so a level just beyond another method's edge (a negative depth) can be inside a free sheet's gap. The screened hybrid's depths can be a few tenths of an eV too large, as its gap is mostly wider than G₀W₀'s and lacks spin–orbit coupling. A substrate or a dielectric would narrow the gap, and make donors and acceptors shallower. A carrier spreads over the cell if its mean weight on the outer half of the atoms is over 60% of that on all. A charge that is only such a carrier isn't counted, and a method that doesn't hold a charge has no value for its levels. A defect that is positive at mid-gap acts as a donor, and one that is negative as an acceptor, while a neutral one may still be a deep trap. There two charges are given where a level lies within 0.1 eV, and a neutral defect's spread carrier counts as given up. The screening length is 2π times the in-plane polarisability. One-electron levels are Kohn–Sham eigenvalues above that method's valence band, aligned by the far atoms with no charge correction. They're among the ten bands on either side of the last filled one, less those that spread over the cell. Without spin or spin–orbit coupling each holds two electrons. HSE06's solid reservoirs have r²SCAN+rVV10's cells, which are scaled to its own minimum unless they hold layers, chains or molecules. In a limit that is rich in one of the host's elements, the monolayer sets the other's, and no further compound is considered. A method in which the monolayer is unstable against its elements has no such limits. Heights count from the bent sheet, and nearest atoms are in Å from the defect's middle, with z along the normal. Moments are Hirshfeld's. A small v is a vacancy.", "notes": ["Bi_ad(+1) ended with other moments in r²SCAN+rVV10 with spin–orbit coupling than it started with.", "Bi_ad(0) has its shortest bond at 3.74 Å in r²SCAN+rVV10, which has dispersion, against HSE06's 3.94.", "In HSE06 the level to the charge +2 lies well inside the valence band, and isn't listed.", "At the charge -2, HSE06 didn't hold a further electron at the defect.", "In the screened hybrid the charge -1 is stable over less than 0.15 eV, which is within the method's error."], "host_values": {"lattice_constants_Å": {"HSE06": [4.091], "r²SCAN+rVV10": [4.064], "rev-vdW-DF2": [4.107]}, "bonds_in_HSE06_Å": {"Ga–Ga": [2.45], "Ga–Te": [2.67]}, "band_gap_eV": {"HSE06": 2.17, "screened hybrid": 2.83, "r²SCAN+rVV10": 1.85, "rev-vdW-DF2": 1.45, "r²SCAN+rVV10 with spin–orbit coupling": 1.71, "G₀W₀ from r²SCAN, on HSE06's structure": 2.87}, "valence_band_from_the_vacuum_eV": {"HSE06": -5.73, "screened hybrid": -6.09, "r²SCAN+rVV10": -5.54, "rev-vdW-DF2": -5.5, "r²SCAN+rVV10 with spin–orbit coupling": -5.41}, "static_screening_length_in_r²SCAN+rVV10_Å": 44.5, "carriers_trapped_by_the_perfect_sheet": {"about": "In the same cells and methods, the sheet with no defect was searched for a pair of holes or of electrons that traps itself, from joined atoms and broken bonds, and in HSE06 for a single carrier, from a few distortions. A positive depth means that they are lower trapped than in the band, and a negative one that the state is metastable. No barrier to trapping was calculated, and none of this was checked against a measurement.", "states": [{"carriers": "a hole", "structure_in_HSE06": "No bond is made or broken. The largest moment is 0.07 μB, on Te.", "transition": "(+1/0)", "above_the_valence_band_eV": {"HSE06": -0.29, "screened hybrid": 0.07}}]}, "formation_energy_eV_per_formula_unit": {"HSE06": -0.93, "r²SCAN+rVV10": -0.72, "rev-vdW-DF2": -0.58}}, "formation_energy_when_neutral_eV": {"from solid Bi (R-3m)": {"HSE06": 2.22, "r²SCAN+rVV10": 2.25, "rev-vdW-DF2": 2.39}}, "energy_released_as_the_free_neutral_atom_joins_the_sheet_eV": {"HSE06": 0.08, "r²SCAN+rVV10": 0.3, "rev-vdW-DF2": 0.4}, "charge_with_the_Fermi_level_at_mid_gap": {"HSE06": "0", "screened hybrid": "0", "r²SCAN+rVV10": "0", "rev-vdW-DF2": "0"}, "charges_stable_within_the_gap": {"HSE06": [1, 0], "screened hybrid": [1, 0, -1]}, "charge_transition_levels": [{"transition": "(+1/0)", "from_the_vacuum_eV": {"HSE06": -4.89, "screened hybrid": -4.97, "r²SCAN+rVV10": -4.91, "rev-vdW-DF2": -4.9, "r²SCAN+rVV10 with spin–orbit coupling": -4.97}, "above_the_valence_band_eV": {"HSE06": 0.83, "screened hybrid": 1.11, "r²SCAN+rVV10": 0.63, "rev-vdW-DF2": 0.6, "r²SCAN+rVV10 with spin–orbit coupling": 0.44}, "below_the_conduction_band_eV": {"HSE06": 1.34, "screened hybrid": 1.72, "r²SCAN+rVV10": 1.22, "rev-vdW-DF2": 0.85, "r²SCAN+rVV10 with spin–orbit coupling": 1.27}}, {"transition": "(0/-1)", "from_the_vacuum_eV": {"HSE06": -3.42, "screened hybrid": -3.37, "r²SCAN+rVV10": -3.53, "rev-vdW-DF2": -4.0, "r²SCAN+rVV10 with spin–orbit coupling": -3.5}, "above_the_valence_band_eV": {"HSE06": 2.31, "screened hybrid": 2.72, "r²SCAN+rVV10": 2.01, "rev-vdW-DF2": 1.5, "r²SCAN+rVV10 with spin–orbit coupling": 1.91}, "below_the_conduction_band_eV": {"HSE06": -0.14, "screened hybrid": 0.11, "r²SCAN+rVV10": -0.16, "rev-vdW-DF2": -0.04, "r²SCAN+rVV10 with spin–orbit coupling": -0.2}}], "agreement_of_the_methods": "HSE06, r²SCAN+rVV10 and rev-vdW-DF2 agree on the sign of the formation energy from the elements, and span 0.17 eV, or 7% of the largest. HSE06, screened hybrid, r²SCAN+rVV10 and rev-vdW-DF2 agree on its charge at mid-gap. From the vacuum, the 4 functionals' (+1/0) levels span 0.08 eV, or 4% of HSE06's gap. From the vacuum, the 4 functionals' (0/-1) levels span 0.63 eV, or 29% of HSE06's gap.", "states": [{"charge": 1, "method": "HSE06", "net_spin_μB": 2, "structure": "One Bi lies 2.54 Å beyond the sheet's outer plane of atoms, in line with a site of Te along the normal, with 1 Te at 2.87 Å.", "largest_moments_μB": ["Bi 1.80"], "Bader_charges_e": ["Bi +0.40"], "one_electron_levels_in_the_gap_eV": {"HSE06": ["1.96: up, empty, 34% on Bi, 34% on Te, 32% on Ga", "1.36 (×2): down, empty, 76% on Bi, 14% on Te, 9% on Ga"], "r²SCAN+rVV10 with spin–orbit coupling": ["0.54 (×2): empty"]}, "charge_correction_eV": 0.74, "nearest_atoms": ["Bi 0.00 0.00 4.97", "Te 0.01 0.00 2.10", "Ga -2.23 1.30 1.15", "Ga 0.01 -2.58 1.15", "Ga 2.24 1.30 1.15"], "next_states_found": [{"higher_by_eV": {"HSE06": 0.18}, "net_spin_μB": 0, "structure": "One Bi lies 2.03 Å beyond the sheet's outer plane of atoms, bridging two atoms, with 2 Te at 2.93 Å."}]}, {"charge": 0, "method": "HSE06", "net_spin_μB": 3, "structure": "One Bi lies 3.15 Å beyond the sheet's outer plane of atoms, in a hollow, with 3 Te at 3.94 Å. No covalent bond's length joins the Bi to the sheet.", "largest_moments_μB": ["Bi 2.66", "Te 0.06", "Te 0.06", "Te 0.06"], "Bader_charges_e": ["Bi +0.04"], "one_electron_levels_in_the_gap_eV": {"HSE06": ["0.14 (×2): up, filled, 68% on Bi, 20% on Te, 12% on Ga", "0.40: up, filled, 55% on Bi, 28% on Te, 16% on Ga"], "r²SCAN+rVV10 with spin–orbit coupling": ["0.20: filled", "0.87: filled"]}, "nearest_atoms": ["Bi 0.00 0.00 5.65", "Te 0.00 -2.37 2.50", "Te -2.05 1.19 2.50", "Te 2.05 1.19 2.50", "Ga -2.04 -1.18 1.25", "Ga 2.05 -1.18 1.25", "Ga 0.00 2.37 1.25"], "next_states_found": [{"higher_by_eV": {"HSE06": 0.22}, "net_spin_μB": 1, "structure": "One Bi lies 2.55 Å beyond the sheet's outer plane of atoms, leaning from its nearest atom, with 1 Te at 2.83 Å."}, {"higher_by_eV": {"HSE06": 0.22}, "net_spin_μB": 1, "structure": "One Bi lies 2.54 Å beyond the sheet's outer plane of atoms, leaning from its nearest atom, with 1 Te at 2.83 Å."}]}, {"charge": -1, "method": "HSE06", "net_spin_μB": 2, "structure": "One Bi lies 2.57 Å beyond the sheet's outer plane of atoms, in a hollow, with 3 Te at 3.42 (×2) and 3.43 Å.", "largest_moments_μB": ["Bi 1.80", "Te 0.06", "Te 0.06", "Te 0.06"], "Bader_charges_e": ["Bi -0.12"], "one_electron_levels_in_the_gap_eV": {"HSE06": ["0.82 (×2): up, filled, 68% on Bi, 18% on Te, 14% on Ga", "1.17: up, filled, 52% on Bi, 25% on Te, 23% on Ga", "1.77: down, filled, 36% on Te, 32% on Bi, 32% on Ga"], "r²SCAN+rVV10 with spin–orbit coupling": ["0.14: filled", "0.62: filled", "1.27: filled", "1.47: filled"]}, "charge_correction_eV": 0.69, "nearest_atoms": ["Bi 0.00 0.00 5.14", "Te -0.01 -2.33 2.65", "Te 2.02 1.18 2.65", "Te -2.04 1.18 2.65", "Ga 2.01 -1.16 1.35", "Ga -2.03 -1.16 1.35", "Ga -0.01 2.35 1.35"], "next_states_found": [{"higher_by_eV": {"HSE06": 0.14}, "net_spin_μB": 0, "structure": "One Bi lies 2.28 Å beyond the sheet's outer plane of atoms, leaning from its nearest atom, with 1 Te at 2.81 Å."}]}], "lowest_neutral_shapes_of_the_search": [{"method": "r²SCAN+rVV10, roughly, in the small cell", "above_the_lowest_eV": 0.0, "net_spin_μB": 3, "structure": "One Bi lies 2.99 Å beyond the sheet's outer plane of atoms, in a hollow, with 3 Te at 3.78 (×2) and 3.88 Å."}, {"method": "r²SCAN+rVV10, roughly, in the small cell", "above_the_lowest_eV": 0.17, "net_spin_μB": 1, "structure": "One Bi lies 2.51 Å beyond the sheet's outer plane of atoms, leaning from its nearest atom, with 1 Te at 2.82 Å."}, {"method": "r²SCAN+rVV10, roughly, in the small cell", "above_the_lowest_eV": 0.45, "net_spin_μB": 1, "structure": "One Bi lies 2.65 Å beyond the sheet's outer plane of atoms, in a hollow, with 3 Te at 3.49 and 3.58 (×2) Å."}], "run_times": ["r²SCAN+rVV10 single point in our DFT code (36 atoms): 15 s on 4 vCPUs (AMD EPYC).", "r²SCAN+rVV10 rough relaxations of the search, up to eight in turn, in our DFT code, 23 runs (37 atoms): 63 to 12,022 s each on 4 vCPUs (AMD EPYC 9755).", "relaxations with a learned potential, and not DFT (37 atoms): 2 s on one shared H100.", "r²SCAN+rVV10 single point in our DFT code, 6 runs (144 to 145 atoms): 76 to 474 s each on 16 vCPUs (AMD EPYC, AMD EPYC 9755).", "r²SCAN+rVV10 relaxation in our DFT code, 5 runs (145 atoms): 192 to 688 s each on 16 vCPUs (AMD EPYC 9755, Intel Xeon 6975P-C).", "r²SCAN+rVV10 relaxation in our DFT code, in which at least one calculation stopped for want of memory, 5 runs (145 atoms): 443 to 2,182 s each on 16 vCPUs (AMD EPYC 9755).", "r²SCAN+rVV10 relaxation in our DFT code, 5 runs (145 atoms): 22 to 148 s each on one H100.", "HSE06 single point in our DFT code (144 atoms): 19 s on one H200.", "HSE06 relaxation in our DFT code, 16 runs (145 atoms): 17 to 72 s each on one H100.", "HSE06 search for a lower electronic state in our DFT code, 6 runs (145 atoms): 49 to 83 s each on one H100.", "r²SCAN+rVV10 search for a lower electronic state in our DFT code, 4 runs (145 atoms): 983 to 1,718 s each on 16 vCPUs (AMD EPYC 9755, AMD EPYC 9845).", "screened hybrid single point in our DFT code (144 atoms): 62 s on one H200.", "screened hybrid single point with a search for a lower electronic state in our DFT code, 4 runs (145 atoms): 172 to 204 s each on one H100.", "rev-vdW-DF2 single point in our DFT code (144 atoms): 58 s on 16 vCPUs (AMD EPYC).", "rev-vdW-DF2 relaxation with a search for a lower electronic state in our DFT code, 4 runs (145 atoms): 647 to 841 s each on 16 vCPUs (AMD EPYC 9755).", "r²SCAN+rVV10 spin–orbit single point in our DFT code (144 atoms): 23 s on one H200.", "r²SCAN+rVV10 spin–orbit single point with a search for a lower electronic state in our DFT code, 4 runs (145 atoms): 61 to 188 s each on one H100.", "r²SCAN+rVV10 search for a lower electronic state in our DFT code, in which at least one calculation stopped for want of memory, 2 runs (145 atoms): 386 to 455 s each on 16 vCPUs (AMD EPYC 9755).", "r²SCAN+rVV10 search for a lower electronic state in our DFT code, 2 runs (145 atoms): 25 to 39 s each on one H100."]}